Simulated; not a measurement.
{"formula": "TaV2B6", "space_group": "P6/mmm", "property": "relaxed structure and formation energy", "method": {"name": "r²SCAN", "program": "dft", "known_error": "On alloys and other crystals with few anions or none in our tests, it missed measured formation enthalpies by 0.05 eV per atom and volumes by 1.5% on average. Its competing phases and elements may have used any of our builds. Put on one zero, their energies agreed within 0.13 meV per atom in nine of ten, but about one magnetic run in fifty ended in another state."}, "notes": ["A learned potential took the relaxation's first steps, and DFT finished it. No distortion of lower symmetry was looked for, except any that an order of spins or orbitals brings, so the crystal may be unstable against one.", "The values with spin–orbit coupling rest on a further run, with no atom moved. All the others leave it out.", "The hull is built from a list of measured and predicted phases of these elements, in the same method. Most of those were relaxed by a learned potential and then loosely by DFT, which in a few left the potential's cell as it was.", "In our tests the cohesive energies of 22 transition metals missed by 0.4 eV per atom on average, and a compound carries its elements' errors in proportion.", "The states at the Fermi level are averaged over about 0.1 eV.", "The formation energy is relative to bcc Ta, bcc V and α-rhombohedral B.", "Our list of phases has no other structure of this formula, so none was compared."], "values": {"formation_energy_eV_per_atom": -0.73, "energy_above_hull_meV_per_atom": 37, "cohesive_energy_eV_per_atom": 6.78, "band_gap_eV": 0.0, "states_at_fermi_level_per_eV_per_atom": 0.42, "unenhanced_sommerfeld_coefficient_mJ_per_K2_per_mol_of_atoms": 0.99, "density_g_per_cm3": 7.75, "volume_Å3_per_atom": 8.28, "magnetic_order": "none", "formation_energy_with_spin_orbit_eV_per_atom": -0.727, "band_gap_with_spin_orbit_eV": 0.0, "states_at_fermi_level_with_spin_orbit_per_eV_per_atom": 0.42, "dimensions_of_bonding": 3, "is_polar": false, "nearest_neighbours_Å": {"B–B": 1.7, "V–B": 2.34, "Ta–B": 2.36}, "neighbours": {"Ta": "12 B at 2.36 Å, 6 V at 3.03 Å and 2 Ta at 3.13 Å", "V": "12 B at 2.34 Å, 3 Ta at 3.03 Å and 5 V (3 at 3.03 and 2 at 3.13 Å)", "B": "3 B (1 at 1.70 and 2 at 1.77 Å), 4 V at 2.34 Å and 2 Ta at 2.36 Å"}, "lowest_mixture_of_other_formulas": [{"formula": "VB2", "space_group": "P6/mmm", "share_of_atoms": 0.4, "formation_energy_eV_per_atom": -0.774, "structure_is_from": "the Materials Project"}, {"formula": "Ta5B12", "space_group": "R-3m", "share_of_atoms": 0.378, "formation_energy_eV_per_atom": -0.711, "structure_is_from": "our own calculations"}, {"formula": "V2B3", "space_group": "Cmcm", "share_of_atoms": 0.222, "formation_energy_eV_per_atom": -0.848, "structure_is_from": "the Materials Project"}], "energy_above_that_mixture_meV_per_atom": 37}, "structure": {"cell": {"a": 5.24, "c": 3.133}, "sites": [["Ta", "1a", 0, 0, 0], ["V", "2c", "1/3", "2/3", 0], ["B", "6k", 0.3375, 0, 0.5]], "relaxed_in": "r²SCAN", "before_relaxation": {"source": "a calculated one from the Alexandria database", "space_group": "P6/mmm", "cell": {"a": 5.261, "c": 3.149}, "sites": [["Ta", "1a", 0, 0, 0], ["V", "2c", "1/3", "2/3", 0], ["B", "6k", 0.3374, 0, 0.5]]}}, "notes_on_the_results": {"notes": ["The relaxed crystal is itself among the listed phases, one from Alexandria.", "No lower state came from starting with parallel or opposed spins."]}, "run_times": {"relaxation_and_ground_state": ["The learned potential PET-OMat, first guess at the structure, which DFT may not use (9 atoms): 10 s on 4 vCPUs (AMD EPYC).", "r²SCAN single point, 12 runs: from 5 s (9 atoms, 528 k-points, light settings) to 21 s (18 atoms, 294 k-points, spin-polarised, light settings) on 4 vCPUs, summing to 2.0 min.", "r²SCAN single point, 2 runs (18 atoms, spin-polarised, light settings): 10 s (288 k-points) and 11 s (264 k-points) on 16 vCPUs (AMD EPYC).", "r²SCAN relaxation (9 atoms, 588 k-points, 6 steps): 11 s on 4 vCPUs (AMD EPYC).", "r²SCAN single point with band energies (9 atoms, 832 k-points, bands at 255 k-points): 9 s on 4 vCPUs (AMD EPYC).", "r²SCAN single point with density of states (9 atoms, 324 k-points, 2,592-point k-mesh for the density of states): 10 s on 4 vCPUs (AMD EPYC).", "r²SCAN+SOC single point with density of states (9 atoms, 324 k-points, 2,592-point k-mesh for the density of states): 12 s on 16 vCPUs (Intel Xeon).", "Together these used 19 vCPU-minutes."]}}